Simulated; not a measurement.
{"subject": "Diffusion of one Ti adatom on bare RuAl(110)", "series": ["Adatoms on bare RuAl(110), in which the adatom changes", "Ti adatoms on bare faces of compounds and semiconductors, in which the substrate changes"], "substrate": "The cell has Al₃₂Ru₃₂ and one adatom, in 11.91 × 10.31 Å at 125°, and is 21.8 Å high. The slab was cut from the bulk crystal, with 4 atomic layers. The lowest 2 are held at the bulk's places. Its lattice constants are r²SCAN+rVV10's. In r²SCAN+rVV10 this slab is slightly lower with weak magnetic moments, which may be an artefact of the functional. The clean slab was relaxed in each semilocal method, also from one random shake, which found nothing lower by over 0.02 eV.", "method": {"rev-vdW-DF2": "Plane-wave PAW in the DFT code, with a cutoff of 420 eV (the middle of a smooth one), 3 × 3 k-points centred on Γ, Gaussian smearing of 0.15 eV extrapolated to zero, and a dipole correction. Sites and saddles were run without spin, unless a test of each found a lower magnetic state. Each site and saddle is converged to 0.03 eV/Å on DFT's own forces, and each saddle's DFT curvature along its path is negative or nearly zero, unless a doubt says otherwise. Forces had an SCF tolerance of 1e-6 eV an atom, which is looser than the default. Each energy had the default, and the program's search for lower electronic states. In a magnetic slab that search keeps the order of the slab's moments.", "r²SCAN+rVV10": "Converged in the same way in the same cell, with a cutoff of 450 eV. Its points began at rev-vdW-DF2's, and it had no search of its own for other sites or paths.", "RPBE": "Converged in the same way in the same cell, with a cutoff of 420 eV. Its points began at rev-vdW-DF2's, and it had no search of its own for other sites or paths.", "search": "The learned potential PET-MAD-S v1.6.0, corrected to this case's 16 rev-vdW-DF2 points, proposed the structures. From 9 unlike places it found 2 sites and traced 2 paths between sites. Exchange with the surface's atoms isn't covered. Every energy here is DFT's, but which sites a saddle joins, and the stability of each point in other directions, rest on that corrected potential.", "left_out": "The energies have no zero-point or thermal part, and no spin–orbit coupling. The cell is neutral, and the surface has no defects but those named."}, "known_errors": ["Against 87 measured barriers on flat faces, mostly of metals, r²SCAN+rVV10's median error is 26% (0.08 eV), more often too high than too low, which misses our mark of 20%. Between cases that share an adatom or a substrate and differ by over 0.1 eV, it has the right order in 169 of 186 pairs, with a mean error of 47% of the mean difference. The measurements have errors too, and those of different laboratories sometimes differ severalfold. Only 9 of them aren't on metals (Ge(001), Si(001), TiO2(110), graphene), and there the median error is 31% (0.09 eV), or 26% in PBEsol.", "Against 26 measured adsorption energies of metal atoms, nearly all on metals, r²SCAN+rVV10's median error is 26% (0.53 eV; always guessing the measured median gives 15%), and it binds too strongly in 21. That misses our mark of 10%.", "A harder search from other starts, begun on another potential, was made for 19 random cases of this sort (4 slower ones, on the less symmetric faces above all, had not ended, and may do worse). It changed 1 of 18 barriers by over 0.03 eV (+0.12 eV), and 3 more had a value in only one of the searches. Rearranged structures are only met by chance, and it met one over 0.1 eV below the usual search's lowest in 4 of those cases. In one its lowest site was 0.1 eV (3%) lower.", "Thicker or wider slabs of this sort weren't tried with an adatom."], "meanings": "An adsorption energy is from the clean slab and the free atom, and is negative where the atom binds. A barrier for hopping is the highest saddle on the lowest route that was found from the adatom's lowest site to a copy of it, less that site's energy. A structure counts as rearranged, and not as a site, if an atom of the slab has left its place, or if the adatom lies over 2 Å below where it would touch the slab from above (by covalent radii).", "doubts": ["Some of these results are doubtful; see the notes after them."], "energies_eV": {"barrier for hopping, in the easiest direction": {"rev-vdW-DF2": 1.197, "r²SCAN+rVV10": 1.139, "RPBE": 1.135}, "barrier for hopping, in any other direction": {"rev-vdW-DF2": 1.278, "r²SCAN+rVV10": 1.255, "RPBE": 1.161}, "adsorption energy": {"rev-vdW-DF2": -6.086, "r²SCAN+rVV10": -5.601, "RPBE": -5.366}}, "agreement_between_methods": ["The barrier for hopping spans 0.062 eV among these 3 methods, or 5% of their mean size.", "The adsorption energy spans 0.720 eV among these 3 methods, or 13% of their mean size.", "They agree on the sign of each energy that more than one of them gives."], "rates_per_second": {"about": "At 25, 100, 250 and 400 °C, for crossing one copy of that saddle from the site that its barrier counts from, by transition-state theory with no tunnelling or recrossing. Every method takes rev-vdW-DF2's prefactors, which treat the adatom alone, on a held slab, as a quantum harmonic oscillator. The prefactors haven't been checked against measurements, and an error of 0.1 eV in a barrier changes a rate 49-fold at 25 °C and 5.6-fold at 400 °C.", "hopping, in the easiest direction": {"prefactor": "2.2e13, 2.2e13, 2.2e13, 2.2e13 (from vibrations of 4.4, 4.5 and 9.1 THz at the site, and 0.8 and 10.1 THz across the saddle)", "rev-vdW-DF2": "1.3e-7, 1.5e-3, 6.3e1, 2.3e4", "r²SCAN+rVV10": "1.2e-6, 9.0e-3, 2.3e2, 6.4e4", "RPBE": "1.4e-6, 1.0e-2, 2.5e2, 6.8e4", "fastest_over_slowest": "11, 6.9, 4, 2.9"}, "hopping, in any other direction": {"prefactor": "5.9e12, 5.8e12, 5.7e12, 5.7e12 (from vibrations of 4.4, 4.5 and 9.1 THz at the site, and 3.7 and 8.5 THz across the saddle)", "rev-vdW-DF2": "1.5e-9, 3.2e-5, 2.8e0, 1.5e3", "r²SCAN+rVV10": "3.6e-9, 6.5e-5, 4.7e0, 2.3e3", "RPBE": "1.4e-7, 1.2e-3, 3.8e1, 1.2e4", "fastest_over_slowest": "95, 38, 13, 7.5"}}, "routes_in_rev-vdW-DF2": {"barrier for hopping, in the easiest direction": "The route runs along [001]. On the corrected potential the route has 1 move, of 3.0 Å, and advances by (-3.0, 0.0) Å.", "barrier for hopping, in any other direction": "The route runs across [001]. On the corrected potential the route has 2 moves, of 2.6 and 2.6 Å, and advances by (0.0, -4.2) Å."}, "sites_and_saddles_in_rev-vdW-DF2": {"lowest site": {"nearest_neighbours_A": "2 Ru at 2.26", "height_over_the_clean_slab's_outermost_atom_A": 1.71, "most_displaced_atom_of_the_slab": "Al, by 0.08 Å", "adatom's_Bader_charge_e": 0.82, "adatom's_Hirshfeld_moment_muB": 0.0, "change_in_the_work_function_eV": -0.71, "atoms_around_the_adatom_A": "Ti 0.00 0.00 0.00; Ru 1.48 0.00 -1.70; Ru -1.48 0.00 -1.70; Al 0.00 -2.18 -1.72; Al 0.00 2.18 -1.72; Al 0.00 0.00 -3.86; Al 2.96 2.12 -1.69; Al 2.97 -2.12 -1.69; Al -2.97 2.12 -1.69; Al -2.97 -2.12 -1.69"}, "saddle of the hop in the easiest direction": {"energy_over_the_lowest_site_eV": 1.197, "nearest_neighbours_A": "1 Ru at 2.01", "height_over_the_clean_slab's_outermost_atom_A": 1.82, "most_displaced_atom_of_the_slab": "Ru, by 0.16 Å", "adatom's_Bader_charge_e": 0.85, "adatom's_Hirshfeld_moment_muB": 0.0, "change_in_the_work_function_eV": -0.65, "adatom's_rough_share_of_the_motion_along_the_path": 0.92, "atoms_around_the_adatom_A": "Ti 0.00 0.00 0.00; Ru 0.00 -0.03 -2.01; Al -1.51 2.12 -1.79; Al 1.51 2.12 -1.79; Al -1.51 -2.18 -1.79; Al 1.51 -2.18 -1.79; Ru 2.94 -0.03 -1.79; Ru -2.95 -0.03 -1.79"}, "saddle of the hop in another direction": {"energy_over_the_lowest_site_eV": 1.278, "nearest_neighbours_A": "1 Ru at 2.14", "height_over_the_clean_slab's_outermost_atom_A": 1.76, "most_displaced_atom_of_the_slab": "Ru, by 0.24 Å", "adatom's_Bader_charge_e": 0.83, "adatom's_Hirshfeld_moment_muB": 0.0, "change_in_the_work_function_eV": -0.76, "adatom's_rough_share_of_the_motion_along_the_path": 0.73, "atoms_around_the_adatom_A": "Ti 0.00 0.00 0.00; Ru 0.00 1.33 -1.67; Al -1.68 -0.68 -1.89; Al 1.68 -0.68 -1.89; Ru 0.00 -2.55 -1.64; Ru -3.00 1.48 -1.76; Ru 3.01 1.48 -1.76; Ru 0.00 -0.62 -3.87"}, "other site 1": {"energy_over_the_lowest_site_eV": 1.246, "nearest_neighbours_A": "1 Ru at 2.36, 1 Ru at 2.46, 2 Al at 2.57", "height_over_the_clean_slab's_outermost_atom_A": 1.72, "most_displaced_atom_of_the_slab": "Ru, by 0.33 Å", "adatom's_Bader_charge_e": 0.86, "adatom's_Hirshfeld_moment_muB": 0.0, "change_in_the_work_function_eV": -0.75, "atoms_around_the_adatom_A": "Ti 0.00 0.00 0.00; Ru 0.00 -1.77 -1.56; Ru 0.00 1.91 -1.55; Al -1.73 0.08 -1.89; Al 1.73 0.08 -1.89; Ru 0.00 0.07 -3.82; Ru -3.02 -2.07 -1.72; Ru 3.02 -2.07 -1.72; Ru -3.02 2.22 -1.73; Ru 3.02 2.22 -1.73"}}, "clean_surface": {"work_function_eV": {"rev-vdW-DF2": 4.91, "r²SCAN+rVV10": 4.83, "RPBE": 4.59}, "top_layer's_d_band_centre_from_the_Fermi_level_eV": {"rev-vdW-DF2": {"Ru": -0.86}}, "largest_Hirshfeld_moment_of_an_atom_muB": {"rev-vdW-DF2": 0.0, "r²SCAN+rVV10": 0.32, "RPBE": 0.0}}, "free_atom": {"moment_muB": {"rev-vdW-DF2": 3.5, "r²SCAN+rVV10": 4.0, "RPBE": 3.7}, "note": "Each is that method's lowest state, while the real atom has 2 unpaired electrons (by ASE's table)."}, "notes_on_the_results": {"doubts": ["For the saddle of the hop in the easiest direction and saddle of the hop in another direction, the program warned in r²SCAN+rVV10 that a lower magnetic order may exist.", "The clean slab is magnetic in r²SCAN+rVV10 (up to 0.32 μB on an atom), but not in rev-vdW-DF2 and RPBE. That magnetism may be an error of the functional, which its values then carry."]}, "run_times": ["r²SCAN+rVV10 relaxation of a clean slab (64 atoms): 1,254 s on 16 vCPUs (AMD EPYC).", "rev-vdW-DF2 relaxation of a clean slab, 2 runs (64 atoms): 90 to 283 s each on 16 vCPUs (AMD EPYC).", "search for sites and paths on the learned potential PET-MAD-S v1.6.0 (65 atoms): 109 s on 8 vCPUs (Intel Xeon).", "rev-vdW-DF2 single points that steer the search in the DFT code, 5 runs (65 atoms): 10 to 15 s each on one H100.", "search for sites and paths on the learned potential PET-MAD-S v1.6.0, corrected to the DFT points so far, 4 runs (65 atoms): 81 to 160 s each on 8 vCPUs (AMD EPYC, Intel Xeon).", "rev-vdW-DF2 points that settle a minimum, and its search for lower states, in the DFT code, 2 runs (65 atoms): 28 to 32 s each on one H100.", "rev-vdW-DF2 points that settle a saddle, and its search for lower states, in the DFT code, 2 runs (65 atoms): 30 to 33 s each on one H100.", "rev-vdW-DF2 single point of a clean slab, with the search for lower states, in the DFT code (64 atoms): 183 s on 16 vCPUs (AMD EPYC).", "rev-vdW-DF2 states of a free atom in the DFT code (1 atoms): 72 s on 8 vCPUs (AMD EPYC).", "rev-vdW-DF2 single points for the adatom's vibrations in the DFT code, 3 runs (65 atoms): 18 to 29 s each on one H100.", "r²SCAN+rVV10 single point of a clean slab, with the search for lower states, in the DFT code (64 atoms): 363 s on 16 vCPUs (AMD EPYC).", "r²SCAN+rVV10 states of a free atom in the DFT code (1 atoms): 146 s on 8 vCPUs (AMD EPYC).", "r²SCAN+rVV10 points that settle a minimum, and its search for lower states, in the DFT code (65 atoms): 68 s on one H100.", "r²SCAN+rVV10 points that settle a saddle, and its search for lower states, in the DFT code, 2 runs (65 atoms): 55 to 71 s each on one H100.", "RPBE relaxation of a clean slab, 2 runs (64 atoms): 79 to 199 s each on 16 vCPUs (AMD EPYC).", "RPBE single point of a clean slab, with the search for lower states, in the DFT code (64 atoms): 186 s on 16 vCPUs (AMD EPYC).", "RPBE states of a free atom in the DFT code (1 atoms): 65 s on 8 vCPUs (AMD EPYC).", "RPBE points that settle a minimum, and its search for lower states, in the DFT code (65 atoms): 47 s on one H100.", "RPBE points that settle a saddle, and its search for lower states, in the DFT code, 2 runs (65 atoms): 36 to 42 s each on one H100."]}